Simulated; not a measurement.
{"formula": "CuHg2AlSe4", "space_group": "I-4", "property": "point defect", "of": {"defect": "Al vacancy"}, "method": {"name": "r²SCAN+rVV10 supercell at one k-point, searched from several starting structures in PBEsol, corrected for its size, and set against HSE06's band edges", "program": "VASP 6.6.1, with our DFT code for the band edges and the permittivity, and pydefect 0.10.1 for the correction", "known_error": "This sort of defect wasn't checked systematically, but donors' levels deeper than 0.1 eV were 0.4 eV from measured ones on average, and anion vacancies' 0.6 eV; formation energies were 0.5 eV off for Schottky and Frenkel pairs, nearly all in halides, and a like calculation of neutral oxygen vacancies was 0.8 eV off."}, "notes": ["At a charge of −1 or above, the vacancy's holes can bond the anions around it in many ways. So further starting structures brought those anions together, or moved one towards the empty site. The most promising new structures, if any, were also relaxed in r²SCAN+rVV10, and count where it finds them clearly lower. A still lower one isn't ruled out.", "The remaining notes are on the crystal's structure and ground state.", "r²SCAN+rVV10 puts Cu's and Ag's filled d levels too high, so such a compound's gap is typically 0.6 to 1.1 eV too narrow, and can close."], "caution": "Some of these results are doubtful; see the notes after them.", "values": {"host_band_gap_eV": 0.87, "stable_charges": [0, -1, -3], "further_charges_may_be_stable": true, "transition_levels": [{"charges": "0/-1", "above_valence_band_eV": 0.15, "below_conduction_band_eV": 0.72, "kind": "probably a shallow acceptor"}, {"charges": "-1/-3", "above_valence_band_eV": 0.57, "below_conduction_band_eV": 0.3}], "formation_energy_with_fermi_level_at_valence_band_top_eV": {"0": 2.11, "-1": 2.26, "-2": 2.88, "-3": 3.4}, "formation_energy_with_fermi_level_in_mid_gap_eV": 1.82, "growth_for_these_energies": {"favours_the_defect": "most", "chemical_potentials_from_elements_at_0_K_eV": {"Al": -2.49}, "in_equilibrium_with": ["the phases into which the crystal would decompose, in its place", "solid HgSe from the Materials Project", "solid CuAlSe₂ from the Materials Project", "solid Cu₂AlSe₃ from OQMD", "solid HgAl₂Se₄ from the Materials Project"]}, "opposite_growth": {"chemical_potentials_from_elements_at_0_K_eV": {"Al": -1.83}, "in_equilibrium_with": ["the phases into which the crystal would decompose, in its place", "elemental Hg", "solid HgSe from the Materials Project", "solid HgAl₂Se₄ from the Materials Project"], "adds_to_formation_energy_eV": 0.66}, "unpaired_electrons": {"0": 1, "-1": 0, "-3": 0}}, "structure": {"cell": {"a": 5.887, "c": 11.466}, "sites": [["Cu", "2a", 0, 0, 0], ["Hg", "2b", 0, 0, 0.5], ["Hg", "2c", 0, 0.5, 0.25], ["Al", "2d", 0, 0.5, 0.75], ["Se", "8g", 0.21, 0.2506, 0.8758]], "relaxed_in": "r²SCAN+rVV10", "starting_structure": "a calculated one from the Alexandria database"}, "ground_state": {"method": "r²SCAN+rVV10", "program": "our DFT code", "energy_above_hull_meV_per_atom": 7, "magnetic_order": "none"}, "notes_on_the_results": {"notes": ["Charges from +1 to −3 were calculated, in a supercell of 48 atoms whose images lie 10.9 Å apart. There, at one mean-value k-point, away from Γ, VASP relaxed 27 defect structures with PBEsol, and then, with r²SCAN+rVV10, the best at each charge that the defect held. A relaxation stops, often at its first step in the second functional, once it is predicted to gain under 4 meV more in the first or 8 meV in the second, and that gain is counted. One that runs out of steps may have up to 50 meV left. The size correction (after Kumagai and Oba) uses a static permittivity of 16.1 to 18.8 by axis, from our DFT code's perturbation theory with r²SCAN. That functional gives this crystal a direct gap of only 0.18 eV, so the permittivity is a rough one, from a coarse k-mesh that avoids the points of high symmetry.", "Aligned by the mean electrostatic potential, HSE06's valence-band top lies 0.49 eV below r²SCAN+rVV10's, and its conduction-band bottom 0.23 eV above r²SCAN+rVV10's, whose gap is 0.16 eV with the supercell's settings. These values leave out spin–orbit coupling, which narrows the ground state's gap by 0.05 eV. Unless it is said below, a deep level stays put while those edges move, so its depth changes by that edge's shift.", "The level (−1/−3) takes more than one electron at once, but there the charge −2 lies 0.05 eV higher, so near that a negative U isn't shown. At a charge of 0 the hole has a wide orbital made of the band's own states, so that hole's energy is counted from the valence-band top, and moves with it from r²SCAN to HSE06.", "At a charge of −3, its 4 nearest Se (at first 2.40 Å away) move about 0.2 Å inwards. At a charge of −1, one Se atom nearby moves 1.0 Å towards the site, and then has 1 Se at 2.46 Å and 2 Hg at 2.65 Å, while one other Se atom moves 0.5 Å towards the site. At a charge of 0, with one unpaired electron and 51% of the atoms' spin on three Cu and two Se, its 4 nearest Se (at first 2.40 Å away) move by 0.1 to 0.6 Å inwards, and two Se have formed a bond of 2.47 Å.", "These energies put the crystal 7 meV per atom above its competing phases of other formulas, which is within the functional's error, so it is taken as level with them, which narrows the chemical potentials' range or fixes them.", "The following capture's numbers are only for information, and aren't settled, since its level may in truth be shallow. At a charge of −3 the defect can capture a hole from the valence-band top, which frees 0.52 eV. The atoms then move, by 1.5 amu^½ Å in mass-weighted distance, and give 0.07 eV to phonons, so the emission peaks at 0.45 eV. Of that relaxation, 0.04 eV is the correction for the cell's size, mostly for the ions' polarisation beyond it. The motion and its forces are only those within the cell. They relax too little within the cell for the phonons' energy to be told from noise, but by a classical estimate the band is 0.14 eV wide at half its height at 300 K. As it came, that energy is 17 meV, for a Huang–Rhys factor of 3.9, which is only for information. The two states' parabolas cross 0.77 eV up, which is the classical barrier to capture without light. Any error in HSE06's gap passes into these energies. This capture is at the level (−2/−3), 0.52 eV above the valence-band top and 0.35 eV below the conduction-band bottom. That isn't among the levels above, since the state at a charge of −2 misses being stable by 0.05 eV where it comes nearest. In that state, with one unpaired electron and 62% of the atoms' spin on five Cu and three Se, its 4 nearest Se (at first 2.40 Å away) move about 0.2 Å inwards.", "With the Fermi level at the conduction-band bottom, Cu on Al's site and a distant vacancy of Cu together cost 1.0 eV less, so there this vacancy may turn into such a pair.", "With the Fermi level at the valence-band top, the formation energy is 2.21 eV at a charge of +1. By these runs that charge is never stable, and in a larger cell the defect may not keep it.", "The level (0/−1) is probably shallow, since nearly all of its depth is the correction for the cell's size. Only the nearest neighbours are listed, so longer bonds may be left out."]}, "run_times": {"this_property": ["Our DFT code, r²SCAN single point, 2 runs (8 atoms): 8 s (4×4×4 k-mesh) and 17 s (200 k-points) on 4 vCPUs (AMD EPYC).", "Our DFT code, r²SCAN single point with band energies, 4 runs (8 atoms): from 13 s (128 k-points, bands at 3 k-points) to 29 s (128 k-points, bands at 97 k-points) on 4 vCPUs (AMD EPYC), summing to 69 s.", "Our DFT code, HSE06 single point with band energies, 2 runs (8 atoms, 75 k-points): 59 s (bands at 1 k-point) and 81 s (bands at 3 k-points) on 16 vCPUs (AMD EPYC).", "Our DFT code, HSE06 single point (8 atoms, 75 k-points): 58 s on 16 vCPUs (AMD EPYC).", "Our DFT code, r²SCAN DFPT permittivity and Born charges with their ground state (8 atoms, 4×4×4 k-mesh): 3.1 min on 16 vCPUs (AMD EPYC).", "Our DFT code, r²SCAN DFPT Γ-point phonons with their ground state (8 atoms, 4×4×4 k-mesh): 12 min on 16 vCPUs (AMD EPYC).", "pydefect, finite-size charge corrections, 34 runs: 2 to 3 s each on 4 vCPUs, summing to 77 s.", "Its runs, timed or not, include those on the perfect crystal, and any on an element, but not those behind its hull of competing phases."]}}